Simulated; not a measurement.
{"formula": "MgHgS2", "space_group": "I-42d", "property": "Pockels effect", "method": {"name": "r²SCAN perturbation theory for χ⁽²⁾, the Raman tensors, the Born charges and the vibrations at Γ, in a clamped cell at 0 K and at low optical frequency", "program": "The DFT code, with our own scripts for combining those by Veithen, Gonze and Ghosez's formula", "known_error": "In our tests on ten bulk crystals with gaps over 1.5 eV in r²SCAN, a main entry was typically 16% from the measured one and 0.6 to 1.3 times it, but three or four times off against films of AlN and GaN, and other entries were rougher."}, "notes": ["r is in Voigt's notation, with x, y and z along a, b and c. Symmetry gives the entries that aren't listed, and all change sign in the inverted crystal.", "Each largest value is over all polarisations of the light and directions of the field. The field's sense, which isn't given, is the one that makes r positive, and its parts' signs follow that.", "A field E changes the refractive index n by −n³rE/2.", "A direction in square brackets is a lattice vector's.", "The tests that give the known error had no compound of Hg.", "The values leave out spin–orbit coupling.", "The remaining notes are on the crystal's structure and ground state.", "The gap in r²SCAN is typically 20 to 30% too narrow, by our tests."], "values": {"largest_r_pm_per_V": 9.2, "largest_n3r_pm_per_V": 118, "largest_n3r_over_the_permittivity_along_the_field_pm_per_V": 8.89, "of_the_largest_r": {"light_polarised": "along [110]", "field": "along c", "electrons_part_pm_per_V": 2.75, "ions_part_pm_per_V": 6.45, "clamped_permittivity_along_the_field": 13.6, "vibrations_that_give_most": [{"frequency_cm-1": 59, "part_pm_per_V": 6.91, "kinetic_energy": "41% on S, 32% on Mg and 26% on Hg"}]}, "of_the_largest_n3r_over_the_permittivity": {"light_polarised": "at θ = 65° from z and φ = 45° from x", "field": "at θ = 42° from z and φ = 45° from x", "refractive_index": 2.343, "r_pm_per_V": 8.6, "electrons_part_pm_per_V": 3.06, "ions_part_pm_per_V": 5.53, "clamped_permittivity_along_the_field": 12.4, "vibrations_that_give_most": [{"frequency_cm-1": 59, "part_pm_per_V": 4.26, "kinetic_energy": "41% on S, 32% on Mg and 26% on Hg"}, {"frequency_cm-1": 102, "part_pm_per_V": 0.9, "kinetic_energy": "44% on S, 33% on Mg and 22% on Hg"}]}, "r_pm_per_V": {"r63": -9.2, "r41": -5.79}, "electrons_parts_pm_per_V": {"r63": -2.75, "r41": -2.71}, "ions_parts_pm_per_V": {"r63": -6.45, "r41": -3.09}, "refractive_indices_for_light_polarised": {"across c": 2.34, "along c": 2.359}}, "structure": {"cell": {"a": 5.772, "c": 11.639}, "sites": [["Mg", "4a", 0, 0, 0], ["Hg", "4b", 0, 0, 0.5], ["S", "8d", 0.2316, 0.25, 0.125]], "relaxed_in": "r²SCAN", "starting_structure": "a calculated one from the Alexandria database"}, "ground_state": {"method": "r²SCAN", "program": "dft", "energy_above_hull_meV_per_atom": 36, "magnetic_order": "none"}, "notes_on_the_results": {"notes": ["The electrons' response keeps r²SCAN's own gap, which is about 1.7 eV on its k-mesh, though a mesh can miss the band edges. The cell is clamped, as above its acoustic resonances, so the part that a piezoelectric strain adds is left out.", "The product n³r is largest for about the same light and field as r."]}, "run_times": {"this_property": ["r²SCAN DFPT Raman tensors and χ⁽²⁾ with their ground state (8 atoms, 4×4×4 k-mesh, 7×7×7 k-mesh for the density and further k-points of its own for the field's response): 71 s on 16 vCPUs (Intel Xeon).", "r²SCAN DFPT Γ-point phonons, permittivity and Born charges with their ground state (8 atoms, 75 k-points, further k-points of its own for the field's response): 22 s on 16 vCPUs (AMD EPYC).", "Together these used 25 vCPU-minutes."]}}